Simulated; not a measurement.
{"property": "local vibrational modes of a defect", "host": "bulk 2H-WSe₂", "formula": "WSe2", "defect": "Cl on a site of Se paired with a vacancy of Se", "symbol": "Cl_Se–v_Se", "charge": "0", "space_group_of_the_host": "P6_3/mmc", "series": ["Local modes of Cl on a site of Se paired with another defect, in bulk 2H-WSe₂", "Local modes of Cl_Se–v_Se in bulk 2H-WSe₂, by charge", "Local modes of Cl_Se–v_Se(0) across hosts"], "method": "Every value is calculated by DFT, and not measured, in the plane-wave PAW program VASP 6.6.1, and is in the meta-GGA r²SCAN unless it's under another method's name. The cell has 72 sites, on the measured lattice (Schutte et al., Journal of Solid State Chemistry, 1987, doi:10.1016/0022-4596(87)90057-0), with one mean-value k-point, a cutoff of 500 eV and the PAW files Cl_GW, Se_GW and W_sv_GW. Each run began with a rough one in PBEsol. The form and spin that it starts from were the lowest at this charge in HSE06, in a search of many sites, shapes and spins in our DFT code, on an earlier build, in which this charge is stable for some Fermi levels. That leaves out states whose carrier spreads into the host's bands. Such a search misses a lower form in about 4% of cases. r²SCAN relaxed that start, and moved the light atom (Cl#1) by ±0.02 Å along three axes. The other force constants began as the perfect supercell's in r²SCAN, with guessed springs for new bonds. Those that a local mode needs were then calculated, by further moves along it, until at least 95% of it lay along calculated moves. That analysis is by our own code. To compare methods, the screened hybrid HSE06 and the GGAs PBEsol and RPBE were each set to relax the defect in that cell, and to move it there along the highest of those modes, up to three (only the highest of a degenerate set), allowing for a small change in their shape. All keep that one lattice. Each method's own would change its values. There is no dispersion term, spin–orbit coupling, temperature or zero-point expansion of the lattice.", "lab_check": "For modes of heavier atoms, r²SCAN passed a check against 45 measured lines in semiconductors, with none in an oxide. It found no mode for one. Its harmonic values of the rest were 2.0% off on average and 9% at worst, and its changes between defects in one host were 8% off, with the right sign in 269 of the 270 that were over 3%. HSE06 was about 2% off, and PBEsol and RPBE 3 to 4% too low. Over both H and heavier atoms, 45 isotope shifts were 4.6% off. Most of the measured lines were read in abstracts, reviews and tables, and no mode in a gap of the host's bands was among them.", "known_error": "In 95 defects in oxides, nitrides and other crystals with wide gaps, a cell of about twice this size changed local modes by 0.5% on average and 2.6% at most, but for one that relaxed otherwise. A 2×2×2 k-mesh changed those of about 120 defects by 0.2% on average and 3% at most. Harder PAW files at 950 eV changed 115 defects' modes by 0.5% on average and 7% at most. Moving every atom changed three defects' by at most 0.2%. A mode near a band's edge can count as local in one cell and not in another, and one can be missed if it's weakly localised, above all in a gap, or if it lies mostly on a displaced neighbour. Under 1,000 cm⁻¹ HSE06's values, which come from its forces, are now and then rough. ", "definitions": "A local mode here lies outside the perfect crystal's phonon bands (over 1% above their top, or in a gap and 2.5% clear of them), and has at least 30% of its kinetic energy on the light atoms and their neighbours. The defect's other atoms may have modes of their own, which are given apart, and only where they were calculated and lie over 2% above the bands. The point group is that of the atoms within about 3 Å of the defect, to 0.05 Å. Modes that it makes degenerate are given as one, at their mean, since the cell's shape and its k-points can split them, and can lower the point group too. Wavenumbers are harmonic unless they're called anharmonic, and are for each element's commonest isotope. Whether a mode shows in infrared absorption or Raman scattering isn't calculated. A light atom's force constants and own wavenumbers are with every other atom held, along its three principal axes, and aren't lines of a spectrum. Its quartiles are those of the wavenumbers among which its kinetic energy along that axis is shared once all atoms move. Inside the host's bands these are rough, since they rest mostly on the perfect crystal's force constants, and are no sharp lines. A small v is a vacancy.", "structure_in_r²SCAN": {"shape": "One Cl lies on a 3-fold site of Se, with 3 W at 2.43 Å. A 3-fold site of Se is empty, 3.38 Å from the Cl.", "point_group": "C1", "atoms_Å": {"Cl#1": "0.000 0.000 0.000", "W#2": "-0.089 1.737 -1.694", "W#3": "1.568 -0.866 -1.643", "W#4": "-1.580 -0.779 -1.677"}, "largest_force_left_eV/Å": 0.008}, "electrons_in_r²SCAN": {"net_spin_μB": 1, "moments_in_the_atoms'_spheres_μB": {"W#2": 0.06, "W#3": 0.45, "W#4": 0.21}, "least_gap_within_one_spin_at_the_k_point_eV": 0.68, "energies_of_other_net_spins_above_it_unrelaxed_eV": {"3 μB": 1.3}}, "top_of_the_host's_phonon_bands_in_r²SCAN": "313 cm⁻¹, from the force constants of a perfect cell of 120 sites. Those lack the long-range field of the longest longitudinal optical waves, which may lie higher, or in a gap. Without that field a gap among the optical bands can also close, and a mode in it then isn't listed.", "local_modes": [{"r²SCAN_wavenumber_cm⁻¹": 319, "degeneracy": 1, "lies": "2% above the host's phonon bands, but so near them that the longest longitudinal optical waves, which the cell lacks, may reach it", "shares_of_its_kinetic_energy": {"Cl#1": 0.51, "W#2": 0.08, "W#4": 0.05, "W#3": 0.04}, "moves_for_a_longest_of_1": {"Cl#1": "0.10 -0.19 0.98", "W#2": "0.00 0.09 -0.15", "W#3": "0.05 -0.03 -0.10", "W#4": "-0.06 -0.04 -0.12"}, "changes_of_bonds_with_those_moves": {"Cl#1–W#2": 0.99, "Cl#1–W#3": 0.64, "Cl#1–W#4": 0.81}, "direction_of_Cl#1's_move": "12° from the c axis", "isotopes_in_r²SCAN": [{"change": "³⁷Cl in place of ³⁵Cl at Cl#1", "no_value": "It then mixes with other modes, or no longer counts as local."}], "by_method_cm⁻¹": {"r²SCAN": 319, "HSE06": 327, "PBEsol": 317, "RPBE": 311}, "methods'_range_as_%_of_their_mean": 4.9}], "light_atoms_in_r²SCAN": [{"atom": "Cl#1", "neighbours_Å": {"W#2": 2.428, "W#3": 2.431, "W#4": 2.432}, "principal_axes": [{"axis": "0.24 -0.37 0.90", "force_constant_eV/Å²": 10.7, "own_wavenumber_cm⁻¹": 288, "quartiles_cm⁻¹": [300, 310, 320]}, {"axis": "-0.63 0.64 0.43", "force_constant_eV/Å²": 10.0, "own_wavenumber_cm⁻¹": 280, "quartiles_cm⁻¹": [280, 300, 300]}, {"axis": "0.74 0.67 0.08", "force_constant_eV/Å²": 9.98, "own_wavenumber_cm⁻¹": 279, "quartiles_cm⁻¹": [270, 300, 300]}]}], "bonds_by_method_Å": {"mean from Cl#1 to W#2, W#3 and W#4": {"r²SCAN": 2.43, "HSE06": 2.413, "PBEsol": 2.408, "RPBE": 2.439}}, "host_crystal": {"primitive_cell_Å": ["3.2820 0.0000 0.0000", "-1.6410 2.8423 0.0000", "0.0000 0.0000 12.9600"], "supercell_matrices": {"72 sites": [[-2, 2, 0], [-4, -2, 0], [1, 0, 1]]}}, "run_times": ["r²SCAN relaxation, force constants and local modes, in VASP, in the small cell (71 atoms): 3,801 s on 32 vCPUs (AMD EPYC).", "HSE06 relaxation and displacements, in VASP, in the small cell (71 atoms): 24,088 s on 32 vCPUs (AMD EPYC).", "PBEsol relaxation and displacements, in VASP, in the small cell (71 atoms): 731 s on 32 vCPUs (AMD EPYC).", "RPBE relaxation and displacements, in VASP, in the small cell (71 atoms): 799 s on 32 vCPUs (Intel Xeon).", "r²SCAN single point at another spin, in VASP, in the small cell (71 atoms): 140 s on 32 vCPUs (AMD EPYC)."]}